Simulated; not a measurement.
{"formula": "Cs2KU2Si4O14", "space_group": "P2/m", "property": "Bader charges", "method": {"name": "r²SCAN+U (U = 1 eV on uranium), with Bader's analysis of the density", "program": "our DFT code", "known_error": "In our tests on over 100 crystals, our DFT code's and VASP's mean charges of an element differed by 0.01 e in the median, and by about 0.3 e at most, in perchlorates, where our DFT code's match a calculation with all the electrons."}, "notes": ["Sites are numbered by element in the order of the structure's list, and are given only where an element's atoms differ by 0.05 e or more.", "A Bader charge is not an oxidation state: in a salt it's usually smaller, and in an alloy it also counts how the atoms share the space.", "Our own script averages the atoms' charges, and gives any maximum of the density on a bond between two like atoms of a non-metal or metalloid to those atoms.", "The values leave out spin–orbit coupling.", "The remaining notes are on the crystal's structure and ground state.", "The ground state's moments on uranium are the spins alone, without the orbital moments that spin–orbit coupling brings. The real moments on uranium, and their order, may be quite different, or they may vanish.", "In our tests on UO₂, CeO₂ and CeF₃, the gap in r²SCAN+U was about 1 to 3 eV too narrow (against the measured gaps in Chen and Kaltsoyannis, J. Phys. Chem. C 126, 11426, 2022; Lukens et al., Chemical Science, 2023; and Itoh et al., Journal of Luminescence, 2009).", "With spin–orbit coupling a gap in r²SCAN+U is usually too narrow, so it needn't be nearer the real one than the gap without.", "r²SCAN+U can choose the wrong magnetic order, or give one to a crystal that really has none.", "With a U, an order of the f orbitals can distort a crystal far more than it really does."], "caution": "The crystal's structure or ground state is in some doubt; see the notes after the results.", "values": {"mean_charges_e": {"Cs": 0.9, "K": 0.85, "U": 2.82, "Si": 3.33, "O": -1.55}, "charges_of_unlike_sites_e": {"U1": 2.93, "U2": 2.72, "O1": -1.71, "O2": -1.7, "O3": -1.19, "O4": -1.56, "O5": -1.54}, "mean_basin_volumes_Å3": {"Cs": 36.7, "K": 18.2, "U": 16.5, "Si": 2.8, "O": 17.4}}, "structure": {"cell": {"a": 7.222, "b": 7.635, "c": 7.293, "beta": 108.26}, "sites": [["Cs", "2m", 0.2178, 0, 0.7852], ["K", "1b", 0, 0.5, 0], ["U", "1e", 0.5, 0.5, 0], ["U", "1f", 0, 0.5, 0.5], ["Si", "4o", 0.3099, 0.205, 0.3085], ["O", "2l", 0.5, 0.2029, 0.5], ["O", "2m", 0.2524, 0, 0.2486], ["O", "2n", 0.2587, 0.5, 0.7685], ["O", "4o", 0.1258, 0.2933, 0.3518], ["O", "4o", 0.3577, 0.2938, 0.1281]], "relaxed_in": "r²SCAN+U (U = 1 eV on uranium)", "starting_structure": "a measured one from the Crystallography Open Database"}, "ground_state": {"method": "r²SCAN+U", "program": "our DFT code", "energy_above_hull_meV_per_atom": 0, "magnetic_order": "ferrimagnetic", "kind_of_order_is_decided_in_this_method": false}, "notes_on_the_results": {"notes": ["The remaining notes are on the crystal's structure and ground state.", "The crystal's relaxation began in space group Cmmm with 23 atoms in the primitive cell, and didn't keep that symmetry.", "The magnetic order is undecided, since the lowest states are too close to rank with confidence."]}, "run_times": {"this_property": ["Our DFT code, r²SCAN+U single point with Bader charges (23 atoms, 120 k-points, spin-polarised): 59 s on 16 vCPUs (AMD EPYC)."]}}